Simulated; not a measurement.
{"formula": "CuPSe4", "space_group": "C2/c", "property": "band gap under pressure", "method": {"name": "r²SCAN+rVV10, from cells of slightly less and more volume with the shape and atoms relaxed, at 0 K", "program": "dft", "known_error": "In our tests of r²SCAN on nine mostly stiff crystals without moments, the gap's dE/d ln V was on average 1.0 eV from the measured one and its dE/dP 7 meV per GPa, though a soft crystal's error per GPa can be many times that."}, "notes": ["The remaining notes are on the crystal's structure and ground state.", "r²SCAN+rVV10 puts Cu's and Ag's filled d levels too high, so such a compound's gap is typically 0.6 to 1.1 eV too narrow, and can close."], "caution": "Some of these results are doubtful; see the notes after them.", "values": {"gap_slope_with_pressure_meV_per_GPa": null, "gap_slope_with_log_volume_eV": null, "least_direct_gap_slope_with_log_volume_eV": null, "hydrostatic_bulk_modulus_GPa": null}, "structure": {"cell": {"a": 12.777, "b": 9, "c": 5.842, "beta": 105.59}, "sites": [["Cu", "4c", 0.25, 0.25, 0], ["P", "4e", 0, 0.7482, 0.25], ["Se", "8f", 0.0992, 0.3743, 0.0601], ["Se", "8f", 0.1354, 0.1288, 0.6717]], "relaxed_in": "r²SCAN+rVV10", "starting_structure": "a calculated one from the Alexandria database"}, "ground_state": {"method": "r²SCAN+rVV10", "program": "dft", "energy_above_hull_meV_per_atom": 45, "band_gap_eV": 0.74, "magnetic_order": "none"}, "notes_on_the_results": {"notes": ["Under pressure the cell's shape doesn't follow smoothly, so the numbers that follow may be far off, and don't count as results. With 2% less and more volume (steps of 0.02 in ln V), and the shape and atoms relaxed, the pressure changes by +0.26 and −0.22 GPa, which is a bulk modulus of 12.2 GPa. Each 1% of volume changes a by 0.09%, b by 0.57% and c by 0.39%, and the angles too. The r²SCAN+rVV10 gap changes by −29 meV when squeezed and by +28 meV when stretched, so dE/d ln V is 1.42 eV and dE/dP is −116.6 meV per GPa. The least direct gap changes by −6 meV when squeezed and by +8 meV when stretched, so its dE/d ln V is 0.34 eV and its dE/dP is −28.2 meV per GPa.", "The remaining notes are on the crystal's structure and ground state.", "The crystal's relaxation began in space group P-1 with 12 atoms in the primitive cell, and ended within 0.03 Å of the higher symmetry of space group C2/c."]}, "run_times": {"this_property": ["r²SCAN+rVV10 relaxation in a fixed cell, 11 runs (12 atoms, 140 k-points): from 24 s (3 steps) to 43 s (4 steps) on 16 vCPUs (AMD EPYC), summing to 5.8 min.", "r²SCAN+rVV10 single point with band energies, 3 runs (12 atoms, 72 k-points): from 11 s (bands at 39 k-points) to 17 s (bands at 76 k-points) on 16 vCPUs (AMD EPYC), summing to 44 s.", "Together these used 1.8 vCPU-hours."]}}